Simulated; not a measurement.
{"formula": "Na3Sr2TaO6", "space_group": "C2/m", "property": "lattice thermal conductivity", "of": {"temperature_K": 300}, "method": {"name": "the phonons' Boltzmann equation with three-phonon, four-phonon and isotope scattering, and wave-like tunnelling between branches, on forces from r²SCAN", "program": "The DFT code, phono3py 4.13 and FourPhonon 1.3, with our own scripts for the force constants", "known_error": "In our test of r²SCAN near 300 K on 44 crystals that are bonded in three dimensions, it lay typically 13% above single crystals' measured values and 50% above polycrystals', and one in ten was off by a factor of 2."}, "notes": ["The crystal is taken as perfectly ordered, and any mixing of its elements on one kind of site, as in a solid solution, would usually lower the conductivity, and greatly if their masses differ widely.", "The conductivity is a mean over directions, for the perfect lattice as it is at 0 K, whether or not that survives to this temperature.", "The force constants were fitted to the forces in 118 randomly displaced supercells, with Born charges found by perturbation theory with r²SCAN.", "The strongest bonds set the cubic forces' share, which says little of a loosely held atom.", "The carriers' medians are weighted by the heat that each mode carries, and that of the free path needn't be the product of the other two. These medians follow whichever modes still carry the heat, so more scattering can raise them.", "Branches are counted from the lowest at each wavevector.", "The phonons' mesh has 810 wavevectors, and a listed mode's share of the heat is that of all its equivalent wavevectors together. The modes nearest Γ also stand for the longer waves that the mesh misses, so their shares, and those of the lowest frequencies, depend on the mesh.", "Tunnelling between branches is in the conductivity, and is left out of the shares of the heat and of the medians.", "An element's sites are numbered in the order in which the structure lists them.", "Wavevectors q are in the reciprocal axes of the conventional cell.", "The values leave out spin–orbit coupling.", "The remaining notes are on the crystal's structure and ground state.", "In a wide-gap oxide of Ti, V, Nb, Ta, Mo or W, the gap in r²SCAN is typically 0 to 15% below the measured edge of absorption, by our tests."], "values": {"conductivity_W_per_m_K": 4.6, "conductivity_by_axis_W_per_m_K": {"a": 5.7, "b": 4.7, "c": 3.9}, "principal_conductivities_W_per_m_K": [3.5, 4.7, 5.7], "isotopically_pure_conductivity_W_per_m_K": 4.6, "conductivity_in_100_nm_grains_W_per_m_K": 2.9, "conductivity_by_axis_within_one_100_nm_grain_W_per_m_K": {"a": 3.6, "b": 2.9, "c": 2.5}, "frequency_below_which_heat_is_carried_in_100_nm_grains_cm-1": {"50%": 63, "90%": 181}, "percent_of_heat_by_the_lowest_three_branches_in_100_nm_grains": 71, "lattice_thermal_diffusivity_mm2_per_s": 1.9, "isochoric_heat_capacity_MJ_per_m3_K": 2.43, "heat_carriers": {"median_free_path_nm": 48, "median_speed_km_per_s": 3.2, "median_lifetime_ps": 15, "percent_of_heat_capacity_that_carries_half_the_heat": 0.44}, "frequency_below_which_heat_is_carried_cm-1": {"50%": 48, "90%": 146}, "percent_of_heat_by_frequency_cm-1": {"0 to 25": 9, "25 to 50": 42, "50 to 75": 24, "75 to 100": 9, "100 to 125": 4, "125 to 150": 2, "150 to 175": 3, "175 to 200": 1, "200 to 225": 1, "over 225": 4}, "percent_of_heat_by_branch": {"1": 18, "2": 37, "3": 27, "4": 3, "5": 2, "6": 2, "7 to 36": 11}, "modes_that_carry_the_most_heat": [{"branch": 3, "at": "q = (0, 1/5, 0)", "equivalent_wavevectors": 2, "frequency_cm-1": 35, "speed_km_per_s": 5.5, "lifetime_ps": 53, "percent_of_heat": 4.0}, {"branch": 2, "at": "q = (0, 1/5, 0)", "equivalent_wavevectors": 2, "frequency_cm-1": 22, "speed_km_per_s": 3.4, "lifetime_ps": 130, "percent_of_heat": 3.7}, {"branch": 3, "at": "q = (1/9, 0, 0)", "equivalent_wavevectors": 2, "frequency_cm-1": 39, "speed_km_per_s": 5.9, "lifetime_ps": 43, "percent_of_heat": 3.7}, {"branch": 2, "at": "q = (1/9, 0, −1/9)", "equivalent_wavevectors": 2, "frequency_cm-1": 26, "speed_km_per_s": 3.5, "lifetime_ps": 110, "percent_of_heat": 3.3}, {"branch": 2, "at": "q = (1/9, 1/5, 0)", "equivalent_wavevectors": 4, "frequency_cm-1": 31, "speed_km_per_s": 3.4, "lifetime_ps": 58, "percent_of_heat": 2.8}, {"branch": 3, "at": "q = (1/9, 1/5, 0)", "equivalent_wavevectors": 4, "frequency_cm-1": 50, "speed_km_per_s": 5.5, "lifetime_ps": 19, "percent_of_heat": 2.5}, {"branch": 3, "at": "q = (0, 1/5, 1/9)", "equivalent_wavevectors": 4, "frequency_cm-1": 42, "speed_km_per_s": 5.0, "lifetime_ps": 22, "percent_of_heat": 2.4}, {"branch": 3, "at": "q = (0, 0, 1/9)", "equivalent_wavevectors": 2, "frequency_cm-1": 32, "speed_km_per_s": 4.6, "lifetime_ps": 42, "percent_of_heat": 2.3}], "heat_capacity_weighted_anharmonic_linewidth_percent_of_frequency": 3.3, "cubic_forces_at_classical_thermal_displacements_percent_of_harmonic": 18, "four_phonon_percent_of_heat_carrying_phonons_scattering": 10, "tunnelling_percent_of_conductivity": 7}, "structure": {"cell": {"a": 5.977, "b": 10.498, "c": 5.799, "beta": 109.74}, "sites": [["Na", "2a", 0, 0, 0], ["Na", "4g", 0, 0.3533, 0], ["Sr", "4h", 0, 0.1683, 0.5], ["Ta", "2d", 0, 0.5, 0.5], ["O", "4i", 0.2863, 0, 0.7046], ["O", "8j", 0.2064, 0.3629, 0.7151]], "relaxed_in": "r²SCAN", "starting_structure": "a calculated one, made by putting other elements into a structure from the Materials Project or the Crystallography Open Database and relaxing it with the learned potential PET-OMat"}, "ground_state": {"method": "r²SCAN", "program": "dft", "energy_above_hull_meV_per_atom": 22, "magnetic_order": "none"}, "notes_on_the_results": {"notes": ["The direction of the lowest principal value lies 8° from the normal to a and b.", "The conductivity would be 12% higher without four-phonon scattering, and unchanged in the relaxation-time approximation.", "Our own correction for the longest sound waves, which phono3py's mesh samples poorly, gives 15% of the conductivity.", "The grains' walls are taken to scatter every phonon. The conductivity in grains includes 0.32 W/(m K) of tunnelling, which was calculated again with the walls' scattering added to the modes' widths. The values by axis within one grain include tunnelling.", "Tunnelling isn't calculated again for the mean values without four-phonon scattering and with one isotope of each element, but is held at 0.32 W/(m K).", "By the fitted force constants, the lowest optical mode at Γ is 88 cm⁻¹, with 51% of its kinetic energy on Na (51% on Na1), 24% on Sr and 22% on Ta; and the lowest mode of the waves that double the cell, at q = (0, 0, 1/2), is 50 cm⁻¹, moving the atoms mostly along b, with 42% of its kinetic energy on Ta, 38% on Sr and 18% on O (13% on O2). A mode can be low because its atoms are heavy, so these shares needn't show which atom is held most loosely.", "A separate calculation of its harmonic spectrum, by frozen waves, found no imaginary mode at its own wavevectors."]}, "run_times": {"this_property": ["Drawing of randomly displaced supercells: 3 s on 4 vCPUs (AMD EPYC).", "r²SCAN single point, 86 runs: from 16 s (36 atoms, 4 k-points) to 48 s (48 atoms, 2×2×2 k-mesh) on 4 vCPUs (Intel Xeon), summing to 45 min.", "r²SCAN single point, 36 runs (60 atoms): from 9 s (6 k-points) to 23 s (2×2×2 k-mesh) on 16 vCPUs (Intel Xeon), summing to 8.4 min.", "r²SCAN DFPT permittivity and Born charges with their ground state (12 atoms, 60 k-points, further k-points of its own for the field's response): 19 s on 4 vCPUs (Intel Xeon 6975P-C).", "phono3py and FourPhonon, phonon Boltzmann transport with three-phonon scattering and randomly sampled four-phonon processes, after a fit of force constants to given forces (12 atoms, 810 three-phonon q-points): 7.8 min on 16 vCPUs (Intel Xeon).", "Together these used 7.3 vCPU-hours."]}}